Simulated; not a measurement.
{"formula": "Gd2YPt2CuIn3", "space_group": "Amm2", "property": "Bader charges", "method": {"name": "r²SCAN, with Bader's analysis of the density", "program": "our DFT code", "known_error": "In our tests on over 100 crystals, our DFT code's and VASP's mean charges of an element differed by 0.01 e in the median, and by about 0.3 e at most, in perchlorates, where our DFT code's match a calculation with all the electrons."}, "notes": ["A Bader charge is not an oxidation state: in a salt it's usually smaller, and in an alloy it also counts how the atoms share the space.", "Our own script averages the atoms' charges, and gives any maximum of the density on a bond between two like atoms of a non-metal or metalloid to those atoms.", "Electrons between the atoms, as in an electride, count as an atom's unless the density has a maximum there.", "The values leave out spin–orbit coupling.", "The remaining notes are on the crystal's structure and ground state.", "r²SCAN can choose the wrong magnetic order in a metal."], "structure": {"cell": {"a": 3.832, "b": 13.267, "c": 7.639}, "sites": [["Gd", "4d", 0, 0.2072, 0], ["Y", "2a", 0, 0, 0.3796], ["Pt", "4e", 0.5, 0.1664, 0.2928], ["Cu", "2a", 0, 0, 0.7926], ["In", "2b", 0.5, 0, 0.0425], ["In", "4e", 0.5, 0.1242, 0.6681]], "relaxed_in": "r²SCAN", "starting_structure": "a calculated one from the Open Quantum Materials Database"}, "values": {"mean_charges_e": {"Gd": 1.56, "Y": 1.72, "Pt": -1.79, "Cu": -0.73, "In": -0.18}, "mean_basin_volumes_Å3": {"Gd": 17.5, "Y": 15.5, "Pt": 28.1, "Cu": 17.8, "In": 23.2}}, "ground_state": {"method": "r²SCAN", "program": "our DFT code", "energy_above_hull_meV_per_atom": 0, "magnetic_order": "antiferromagnetic"}, "run_times": {"this_property": ["Our DFT code, r²SCAN single point with Bader charges (18 atoms, 336 k-points, spin-polarised): 9.6 min on 16 vCPUs (Intel Xeon)."]}}